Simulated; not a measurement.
{"material": "amorphous LaYO₃ on monolayer WS₂", "family": "amorphous insulators on monolayer channels", "design": {"channel": "WS2", "host": "Y", "guest": "La", "share": 0.5, "nitrogen": 0}, "what": "one periodic stack of amorphous LaYO₃ and monolayer WS₂, with two interfaces", "formula": "La21W12Y21H8O67S24", "method": "A stack is periodic, with one perfect trigonal prismatic sheet of 12 formula units between the two faces of a film of the insulator. The film was melted and quenched alone by the learned potential PET-MAD, with every mass set to 25 u, and four hydrogens on each face, which extra anions balance (two H₂O in an oxide). Restraints kept it within 21 Å, the anions apart, and each hydrogen on an anion near its face. That potential, with D3's dispersion, laid the sheet on the film and set the stack's height. Then r²SCAN+rVV10 relaxed its atoms for up to about eight steps at Γ, and r²SCAN at one other k-point lined up the sheet and the film's middle by the potentials at their atoms. The insulator's edges are medians over 6 cells of the glass alone, which PET-MAD quenched and r²SCAN relaxed. They are from PBE0 with 1/ε∞ of exact exchange, in one snapshot of PET-MAD's zero-point and 300 K vibrations. The sheet is cut from the 2H crystal, as r²SCAN+rVV10 relaxes that. Its edges are the free sheet's in HSE06, each moved as spin–orbit coupling moves r²SCAN's. The code is our DFT code, but for the crystal, the spin–orbit shifts and the glass's ε∞, which are VASP's.", "check_against_measurements": {"summary": "This method failed its check, against 20 barriers for holes by photoemission on MoS₂ and WS₂ of one or more layers. A change of insulator was 1.31 eV off (root mean square), where 0.5 was allowed and predicting no change gives 1.28. The values were 1.0 eV off, and the worst, one each of TiO₂ and ZnO, 2.5 eV. Three changes of channel on silica were 0.95 eV off, against 0.57. Six conduction edges by internal photoemission were from 0.4 eV too low to 1.4 eV too high. These figures are from before hydrogen was tethered to the anions in the melt. The channel's gap, which the barrier for electrons subtracts, is unchecked, as are the density, the permittivity and the bonds.", "properties": {}}, "caveats": ["The barriers rest on the dipoles of the film's faces, which the potential and the assumed amount of hydrogen set, and the standard errors leave that out. The potential feels no long-range field, and nothing keeps a film unpolarised. So a stack's barriers are for the film's middle, between faces whose own can differ by 2 eV. An insulator that is grown on a sheet may meet it quite differently, and its screening of the sheet's gap isn't included.", "A stack has a gap if r²SCAN gives it over 0.3 eV at its one k-point. The others are averaged in, and the mean is unsound if they are the majority.", "By our own rule, a cell is partly crystallised if its cations' strongest Bragg peak is over half a perfect crystal's. Glassy ones have 0.15 to 0.4 of it, and some lie between.", "The hybrid's gaps of these glasses can miss those of real films by about 2 eV either way. Silica's is 9.9 eV against a measured 8.9 (Afanas'ev and Stesmans, 2000).", "The quick quench leaves defects in some films, such as molecules of water, or silicon with under four anions."], "against_photoemission": "This very pair wasn't compared. In the check's Y₂O₃ on monolayer WS₂, the barrier for holes is 1.40 eV below one group's measured value. This design may miss by another amount.", "this_stack": {"electron_barrier_ev": 3.315, "hole_barrier_ev": -0.019, "r2scan_gap_at_one_k_point_ev": 1.163}, "mean_of_all_stacks": {"electron_barrier_ev": 3.255, "hole_barrier_ev": 0.04, "percent_with_a_gap": 100.0}, "partly_crystallised": false, "strongest_bragg_peak_of_the_cations": 0.447, "closest_pair_across_without_hydrogen": {"atoms": "S–O", "angstrom": 2.99}, "hydrogens_on_no_anion": 0, "quench_ps": 14.4, "structure_from_learned_potential": {"lattice_angstrom": [[10.97, 0.0, 0.0], [-5.485, 9.5, 0.0], [0.0, 0.0, 25.784]], "sites_fractional": [["W", 0.1421, 0.6534, 0.0641], ["S", 0.8092, 0.3216, 0.0046], ["S", 0.8089, 0.3189, 0.1259], ["W", 0.3081, 0.9864, 0.0637], ["S", 0.9735, 0.654, 0.0052], ["S", 0.9778, 0.6528, 0.1268], ["W", 0.1417, 0.1537, 0.0653], ["S", 0.8075, 0.8191, 0.0086], ["S", 0.8087, 0.8207, 0.1275], ["W", 0.3091, 0.4882, 0.0642], ["S", 0.9743, 0.152, 0.005], ["S", 0.9769, 0.1553, 0.1264], ["W", 0.4759, 0.8207, 0.064], ["S", 0.1415, 0.4864, 0.0036], ["S", 0.1431, 0.4882, 0.1246], ["W", 0.4746, 0.319, 0.0651], ["S", 0.1385, 0.9851, 0.0047], ["S", 0.1441, 0.9877, 0.1256], ["W", 0.64, 0.6521, 0.0668], ["S", 0.3087, 0.3195, 0.0043], ["S", 0.3095, 0.3229, 0.1251], ["W", 0.8088, 0.988, 0.0667], ["S", 0.478, 0.6539, 0.0042], ["S", 0.4718, 0.6553, 0.1255], ["W", 0.6426, 0.1535, 0.065], ["S", 0.3087, 0.8199, 0.0029], ["S", 0.3087, 0.8207, 0.1232], ["W", 0.8091, 0.4863, 0.0662], ["S", 0.4765, 0.1543, 0.0038], ["S", 0.4735, 0.1506, 0.1246], ["W", 0.9756, 0.8194, 0.0672], ["S", 0.642, 0.4872, 0.0063], ["S", 0.6406, 0.4841, 0.1266], ["W", 0.9756, 0.3203, 0.065], ["S", 0.6447, 0.9879, 0.0046], ["S", 0.6397, 0.9862, 0.1261], ["O", 0.8725, 0.932, 0.8168], ["Y", 0.44, 0.4109, 0.6101], ["O", 0.4192, 0.5994, 0.5914], ["O", 0.4313, 0.8862, 0.6777], ["La", 0.7744, 0.0761, 0.6821], ["La", 0.516, 0.0474, 0.3963], ["O", 0.9086, 0.4289, 0.607], ["Y", 0.8954, 0.5148, 0.8387], ["Y", 0.0827, 0.0316, 0.279], ["O", 0.2182, 0.629, 0.3089], ["O", 0.029, 0.4384, 0.3934], ["O", 0.5434, 0.2815, 0.5763], ["O", 0.4252, 0.5517, 0.4166], ["O", 0.3044, 0.8287, 0.2337], ["La", 0.0984, 0.3724, 0.31], ["Y", 0.9232, 0.816, 0.7592], ["O", 0.9952, 0.8228, 0.2481], ["O", 0.2508, 0.7522, 0.5886], ["O", 0.6023, 0.4508, 0.3152], ["O", 0.9553, 0.6154, 0.3266], ["O", 0.1775, 0.9469, 0.7571], ["Y", 0.4064, 0.3841, 0.3676], ["O", 0.2771, 0.0506, 0.4916], ["O", 0.2925, 0.1649, 0.231], ["Y", 0.4845, 0.8289, 0.5989], ["Y", 0.6357, 0.2079, 0.7867], ["Y", 0.2583, 0.1181, 0.8162], ["O", 0.7359, 0.4329, 0.4859], ["Y", 0.4855, 0.2599, 0.4916], ["O", 0.1023, 0.1022, 0.8816], ["La", 0.7607, 0.415, 0.3828], ["O", 0.177, 0.2506, 0.3816], ["Y", 0.4011, 0.035, 0.2652], ["O", 0.3877, 0.7276, 0.7883], ["O", 0.6908, 0.0233, 0.7754], ["O", 0.6737, 0.221, 0.703], ["La", 0.8991, 0.8355, 0.8966], ["O", 0.9473, 0.8345, 0.5606], ["O", 0.0085, 0.4535, 0.237], ["Y", 0.6264, 0.7402, 0.4044], ["O", 0.929, 0.9658, 0.694], ["La", 0.8864, 0.4599, 0.6964], ["O", 0.483, 0.8283, 0.5154], ["O", 0.4115, 0.2739, 0.6806], ["O", 0.6091, 0.6334, 0.2297], ["O", 0.91, 0.2477, 0.5159], ["O", 0.1668, 0.2358, 0.7786], ["La", 0.7302, 0.0044, 0.4985], ["O", 0.2059, 0.5469, 0.5029], ["O", 0.6006, 0.1274, 0.4819], ["O", 0.345, 0.9847, 0.8563], ["O", 0.0584, 0.58, 0.7732], ["O", 0.9439, 0.7021, 0.6901], ["La", 0.1656, 0.1531, 0.69], ["Y", 0.4944, 0.7302, 0.7137], ["La", 0.4385, 0.73, 0.2713], ["O", 0.7555, 0.6434, 0.399], ["O", 0.7843, 0.5776, 0.8955], ["O", 0.7384, 0.2126, 0.3536], ["O", 0.2575, 0.0286, 0.3271], ["Y", 0.2116, 0.7748, 0.814], ["O", 0.6396, 0.7896, 0.3207], ["La", 0.4833, 0.1278, 0.6444], ["Y", 0.4884, 0.4004, 0.2436], ["O", 0.4668, 0.2598, 0.7923], ["La", 0.1851, 0.7993, 0.6688], ["O", 0.1224, 0.602, 0.8744], ["Y", 0.4293, 0.5957, 0.5034], ["O", 0.0123, 0.0713, 0.4753], ["O", 0.5364, 0.9667, 0.3031], ["La", 0.1876, 0.4685, 0.7538], ["O", 0.994, 0.7568, 0.8312], ["La", 0.8069, 0.7541, 0.6347], ["O", 0.1856, 0.2754, 0.6129], ["La", 0.2648, 0.8183, 0.5002], ["La", 0.1284, 0.0678, 0.5526], ["La", 0.1435, 0.4793, 0.5935], ["O", 0.689, 0.8111, 0.896], ["Y", 0.5544, 0.452, 0.7356], ["La", 0.1137, 0.0085, 0.4096], ["La", 0.8421, 0.6761, 0.4869], ["O", 0.6709, 0.7448, 0.4894], ["O", 0.8193, 0.2852, 0.8378], ["O", 0.6907, 0.9672, 0.4107], ["Y", 0.1323, 0.6645, 0.382], ["O", 0.9606, 0.1452, 0.2795], ["O", 0.6515, 0.8365, 0.651], ["O", 0.6577, 0.6988, 0.7589], ["O", 0.2251, 0.0145, 0.6308], ["O", 0.5748, 0.2491, 0.2388], ["O", 0.3404, 0.4372, 0.2896], ["O", 0.0592, 0.763, 0.4439], ["O", 0.1521, 0.5621, 0.677], ["O", 0.5017, 0.2694, 0.4057], ["O", 0.6455, 0.5272, 0.6555], ["O", 0.7485, 0.4516, 0.7705], ["O", 0.9375, 0.9349, 0.3459], ["La", 0.0889, 0.3286, 0.4563], ["Y", 0.7669, 0.0302, 0.3282], ["Y", 0.6295, 0.8242, 0.8211], ["O", 0.3868, 0.5063, 0.7109], ["O", 0.382, 0.3766, 0.5204], ["La", 0.9343, 0.1631, 0.8125], ["Y", 0.0854, 0.6798, 0.2524], ["O", 0.9627, 0.2711, 0.7254], ["O", 0.3361, 0.824, 0.4143], ["O", 0.6568, 0.0745, 0.5964], ["Y", 0.756, 0.2964, 0.5487], ["La", 0.7993, 0.7012, 0.3047], ["H", 0.2713, 0.1538, 0.1944], ["H", 0.6638, 0.28, 0.2557], ["H", 0.6501, 0.6741, 0.1966], ["H", 0.951, 0.3888, 0.2105], ["H", 0.1473, 0.6022, 0.9102], ["H", 0.7019, 0.5213, 0.916], ["H", 0.1417, 0.156, 0.9128], ["H", 0.3719, 0.9948, 0.8922]]}, "structure_after_r2scan": {"lattice_angstrom": [[10.97, 0.0, 0.0], [-5.485, 9.5, 0.0], [0.0, 0.0, 25.784]], "sites_fractional": [["W", 0.0885, 0.5786, 0.0603], ["S", 0.7538, 0.2462, 0.9998], ["S", 0.7564, 0.2462, 0.1216], ["W", 0.2554, 0.9123, 0.0604], ["S", 0.9221, 0.5783, 1.0], ["S", 0.9231, 0.5796, 0.1221], ["W", 0.0871, 0.0782, 0.0596], ["S", 0.7537, 0.7446, 0.0013], ["S", 0.756, 0.7468, 0.1204], ["W", 0.255, 0.4142, 0.0594], ["S", 0.9201, 0.0785, 0.9988], ["S", 0.9221, 0.0798, 0.1211], ["W", 0.422, 0.7462, 0.0604], ["S", 0.0878, 0.4128, 0.9985], ["S", 0.0888, 0.4118, 0.1206], ["W", 0.4222, 0.2454, 0.0604], ["S", 0.0887, 0.9116, 0.9994], ["S", 0.0895, 0.9138, 0.1214], ["W", 0.5867, 0.578, 0.0605], ["S", 0.2561, 0.2465, 0.9994], ["S", 0.2533, 0.2466, 0.1194], ["W", 0.7544, 0.9136, 0.0604], ["S", 0.4228, 0.5809, 0.9988], ["S", 0.42, 0.5786, 0.1213], ["W", 0.5883, 0.079, 0.0611], ["S", 0.2555, 0.7458, 0.9993], ["S", 0.2544, 0.7449, 0.1211], ["W", 0.7553, 0.413, 0.061], ["S", 0.4226, 0.079, 0.9996], ["S", 0.421, 0.0784, 0.1218], ["W", 0.9232, 0.7454, 0.0609], ["S", 0.5888, 0.4121, 0.9998], ["S", 0.5871, 0.4124, 0.1218], ["W", 0.9216, 0.246, 0.0599], ["S", 0.5883, 0.9133, 0.9994], ["S", 0.5881, 0.9121, 0.122], ["O", 0.8677, 0.941, 0.8157], ["Y", 0.458, 0.4324, 0.6108], ["O", 0.4424, 0.6314, 0.5982], ["O", 0.443, 0.9165, 0.6771], ["La", 0.7789, 0.0919, 0.6883], ["La", 0.5381, 0.0732, 0.3977], ["O", 0.935, 0.4633, 0.6115], ["Y", 0.9108, 0.5416, 0.8391], ["Y", 0.1007, 0.0486, 0.2828], ["O", 0.24, 0.656, 0.3118], ["O", 0.0553, 0.4622, 0.3961], ["O", 0.567, 0.3083, 0.5784], ["O", 0.4418, 0.5802, 0.4209], ["O", 0.3251, 0.8476, 0.2302], ["La", 0.1239, 0.3952, 0.3145], ["Y", 0.9483, 0.8468, 0.7592], ["O", 0.0119, 0.8404, 0.249], ["O", 0.2715, 0.7816, 0.5879], ["O", 0.624, 0.4658, 0.3161], ["O", 0.9753, 0.636, 0.3299], ["O", 0.1903, 0.9679, 0.7603], ["Y", 0.438, 0.4181, 0.3722], ["O", 0.3005, 0.0778, 0.494], ["O", 0.3082, 0.1858, 0.233], ["Y", 0.5085, 0.8692, 0.5993], ["Y", 0.6437, 0.2328, 0.7922], ["Y", 0.2671, 0.1375, 0.8204], ["O", 0.7615, 0.462, 0.4892], ["Y", 0.5107, 0.2869, 0.4944], ["O", 0.1018, 0.1026, 0.8861], ["La", 0.7866, 0.4357, 0.3877], ["O", 0.2078, 0.278, 0.3828], ["Y", 0.4187, 0.0511, 0.2648], ["O", 0.3908, 0.745, 0.7827], ["O", 0.6994, 0.054, 0.7805], ["O", 0.6837, 0.248, 0.7085], ["La", 0.8859, 0.8463, 0.8933], ["O", 0.9618, 0.8587, 0.5638], ["O", 0.042, 0.4841, 0.2355], ["Y", 0.6425, 0.7685, 0.4074], ["O", 0.9447, 0.9948, 0.6971], ["La", 0.8945, 0.4814, 0.7002], ["O", 0.508, 0.8598, 0.5163], ["O", 0.4287, 0.2977, 0.6822], ["O", 0.6189, 0.6455, 0.229], ["O", 0.9396, 0.2803, 0.5201], ["O", 0.1668, 0.2468, 0.7861], ["La", 0.7606, 0.0386, 0.4989], ["O", 0.2324, 0.5752, 0.5065], ["O", 0.6321, 0.1619, 0.4827], ["O", 0.3794, 0.0115, 0.8505], ["O", 0.0635, 0.6104, 0.7699], ["O", 0.9533, 0.7269, 0.6916], ["La", 0.1867, 0.1939, 0.6935], ["Y", 0.4641, 0.7155, 0.7022], ["La", 0.4587, 0.7489, 0.2747], ["O", 0.7579, 0.656, 0.4004], ["O", 0.7851, 0.5873, 0.8985], ["O", 0.7628, 0.2375, 0.3527], ["O", 0.2744, 0.0367, 0.3266], ["Y", 0.2273, 0.8031, 0.8088], ["O", 0.66, 0.8114, 0.3229], ["La", 0.4995, 0.1536, 0.6476], ["Y", 0.5055, 0.4179, 0.2482], ["O", 0.4726, 0.285, 0.7969], ["La", 0.195, 0.8218, 0.666], ["O", 0.146, 0.6123, 0.8655], ["Y", 0.4556, 0.6288, 0.5078], ["O", 0.0337, 0.0968, 0.4764], ["O", 0.5563, 0.9889, 0.303], ["La", 0.1931, 0.4876, 0.7642], ["O", 0.0102, 0.7833, 0.8354], ["La", 0.8147, 0.7805, 0.638], ["O", 0.2065, 0.3028, 0.6128], ["La", 0.2852, 0.8438, 0.501], ["La", 0.1464, 0.0903, 0.5562], ["La", 0.1669, 0.507, 0.5972], ["O", 0.6688, 0.8098, 0.8915], ["Y", 0.5633, 0.475, 0.7387], ["La", 0.1428, 0.0375, 0.4127], ["La", 0.8618, 0.7041, 0.4891], ["O", 0.6944, 0.7758, 0.4909], ["O", 0.834, 0.3127, 0.8414], ["O", 0.7137, 0.9964, 0.4109], ["Y", 0.1545, 0.6888, 0.385], ["O", 0.9857, 0.17, 0.2814], ["O", 0.6575, 0.8597, 0.655], ["O", 0.6423, 0.7094, 0.7549], ["O", 0.241, 0.0428, 0.6334], ["O", 0.59, 0.2646, 0.2343], ["O", 0.3659, 0.4662, 0.2936], ["O", 0.0778, 0.7874, 0.4451], ["O", 0.2136, 0.6082, 0.6816], ["O", 0.5216, 0.2922, 0.4082], ["O", 0.6532, 0.5541, 0.6585], ["O", 0.7574, 0.4759, 0.7758], ["O", 0.9587, 0.9545, 0.3487], ["La", 0.1214, 0.3588, 0.4605], ["Y", 0.7878, 0.0553, 0.3288], ["Y", 0.6211, 0.8381, 0.8139], ["O", 0.3709, 0.4905, 0.7183], ["O", 0.4118, 0.4105, 0.5223], ["La", 0.9354, 0.1772, 0.816], ["Y", 0.1073, 0.7027, 0.2569], ["O", 0.9754, 0.3005, 0.7289], ["O", 0.3582, 0.8501, 0.4151], ["O", 0.683, 0.1054, 0.5988], ["Y", 0.783, 0.3266, 0.5529], ["La", 0.8168, 0.7195, 0.3092], ["H", 0.2832, 0.182, 0.1969], ["H", 0.677, 0.2933, 0.2527], ["H", 0.6796, 0.6957, 0.2003], ["H", 0.9693, 0.4046, 0.2173], ["H", 0.1823, 0.6142, 0.8996], ["H", 0.6838, 0.5365, 0.9001], ["H", 0.1391, 0.1568, 0.9173], ["H", 0.4151, 0.0178, 0.8851]]}, "definitions": "The barrier for holes is the channel's valence edge less the insulator's, and that for electrons is the insulator's conduction edge less the channel's. By our own rule, the glass's valence edge passes over one filled level for every 20 anions, which in oxides usually puts it 0.2 to 0.7 eV under the highest, and with nitrogen can put it further. Its conduction edge passes over up to as many empty levels that are spread over fewer than ten atoms.", "run_times": ["r²SCAN and HSE06 on the channel in our DFT code, 2 runs (3 to 12 atoms): 22 to 28 s each on 16 vCPUs (AMD EPYC, Intel Xeon).", "melt, quench and vibrations of the glass with PET-MAD, 6 runs (95 atoms): 1,310 to 1,797 s each on 4 vCPUs (AMD EPYC).", "r²SCAN relaxation of the glass in our DFT code, 6 runs (95 atoms): 314 to 618 s each on 16 vCPUs (AMD EPYC, Intel Xeon).", "levels of the glass in our DFT code, once with HSE06 and twice with dielectric-dependent PBE0, 6 runs (95 atoms): 247 to 301 s each on 16 vCPUs (AMD EPYC).", "melt and quench of the film with PET-MAD, 16 runs (117 atoms): 1,186 to 2,096 s each on 4 vCPUs (AMD EPYC).", "relaxation of the sheet on the film with PET-MAD and D3, 16 runs (153 atoms): 379 to 645 s each on 4 vCPUs (AMD EPYC).", "r²SCAN+rVV10 relaxation of the stack in our DFT code, 16 runs (153 atoms): 76 to 275 s each on 16 vCPUs (AMD EPYC, Intel Xeon)."]}